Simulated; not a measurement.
{"title": "Selective deposition: binding and first reactions of MoOCl₄ [tetrachlorooxomolybdenum] on bare Mo(110)", "notation": "A star marks what is bound to the surface.", "series": [{"series": "Selective deposition: MoOCl₄ [tetrachlorooxomolybdenum] on each surface", "what_changes": "the surface"}, {"series": "Selective deposition: each precursor on bare Mo(110)", "what_changes": "the precursor"}], "method": {"slab": "The slab was cut from the bulk crystal, with 4 atomic layers. The lowest 2 are held at the bulk's places. For this record DFT relaxed all but the 32 held atoms of the slab's 64 (Mo₆₄), in a periodic cell of 10.89 by 10.89 Å at 109° (1.12 nm²) that is 25 Å high.", "dft": "Plane-wave PAW DFT, with a cutoff of 540 eV (around which the plane waves fade out), a 3×3 mesh of k-points centred on Γ, Gaussian smearing of 0.2 eV and a dipole correction. Each gas is one molecule in a box, at the same cutoff. Structures were converged on r²SCAN+rVV10's own forces, to 0.03 eV/Å unless a doubt says otherwise, by our optimiser, in which a learned potential only chooses the next point. Each energy is then a single point with a search for lower electronic states, magnetic ones included. The values in optB88-vdW, rev-vdW-DF2 and RPBE are such single points on r²SCAN+rVV10's structures, and not those methods' own minima or saddles. RPBE has no dispersion term, so can put a state that dispersion binds, as it does a large adsorbed molecule, far too high.", "search_for_poses": "Poses of the whole molecule were proposed by the learned potential PET-MAD-S 1.6.0 and another learned potential, from 208 starts and by brief heating. DFT relaxed 9 of the lowest. The bound state is the lowest that stayed whole, of those and of the reactions' own starts, and a lower one may exist.", "search_for_reactions": "The sorts of reaction were chosen by rule, from the molecule's groups and the face's sites. Each was searched with the potential PET-MAD (PET-MAD-S 1.6, learned from r²SCAN without spin), with D3(BJ) added, from many docked starts at a few sites of each kind and from the lowest poses, by climbing from half-made bonds and by driving them. DFT followed the likeliest paths of the likeliest sorts, going by their tops and by how firmly their products are held. A product is its own path's, where one was joined, and a lower one may lie at another site. A saddle has a negative curvature in DFT, and was followed down on both sides unless its outcome says otherwise. No barrier was searched for between the gas, the bound state and a path's own start. A lower path, or another reaction altogether, may exist.", "warnings": "The optimiser's points go through the program's interface for dynamics, which can warn of a trajectory's energy whenever the search jumps to an unrelated structure. A real change of electronic state at a given structure shows against its single point, and is then listed as a doubt.", "states": "All of these are r²SCAN+rVV10's, unless a key names another method. An atom's number is its place in the cell, and a bonded neighbour is any atom within about 1.3 times the sum of the covalent radii, which at a saddle can be a mere contact. Energies count from the surface before the step, with any arriving gas far away. An imaginary wavenumber is from DFT's curvature along a direction that the optimiser's model gave, so its size is a lower limit. Atoms' moments are Hirshfeld's. The dipole is the whole cell's, and is positive where its positive end is on top. Positions are those of the molecule and the atoms that hold it, with the vacuum along +z."}, "known_errors": ["This method's transition states missed our check against measurements: r²SCAN+rVV10 put 18 of 19, mostly of small molecules on silicon and metals, lower against the gas than experiments do, and was off by 0.38 eV on average (76% of their mean size, or 3.7 decades in a rate at 250 °C), and rev-vdW-DF2 by 0.30 eV (59%). A second check judged r²SCAN+rVV10's mean errors by pass marks that we fixed beforehand. Its measurements are mostly of small molecules, and its desorptions mostly of weakly bound ones, near 200 K. The 55 free-energy barriers to desorption from metals were 22% off, mostly too high, which passes, but is no better than guessing one value for all (rev-vdW-DF2 was 30% off, mostly too low, and misses). Without Au and Ag r²SCAN+rVV10's error is 32%, which would miss. The 31 on bare oxides and graphite were 18% off, which passes (rev-vdW-DF2 was 29% off, and misses). The 20 prefactors of desorption were 1.5 decades off, mostly too high, which only just passes, but is no better than guessing one value for all. The 16 free-energy barriers to a first reaction on metals were 26% off, mostly too low, which misses (rev-vdW-DF2 was 26% off, mostly too low, and misses). The 14 free-energy barriers to a layer's decomposition on metals were 51% off, mostly too high, which misses, and is no better than guessing one value for all (rev-vdW-DF2 was 50% off, and misses). The worst was four times too high, in a perfect layer that left its fragments no free site, and 3 more layers gave no value. The 10 chances that a precursor reacts at a collision were 4.2 decades off, too high in 8, which misses, and is no better than guessing one value for all (rev-vdW-DF2 was 4.0 decades off, too high in 8, and misses). About half of those references are our estimates from the dose that saturates a face, whereas the calculation is for its best site. The 12 chances that H₂ or CH₄ reacts at a collision with a metal were 1.6 decades off, too high in 12, which passes (rev-vdW-DF2 was 1.0 decades off, too high in 10, and passes). The 43 full layers' densities were 27% off, which misses. On metals the outcome was right for 42 of 43 molecules that react on heating, and 18 of 27 that leave whole, which misses. Another 5 of its slowest cases hadn't ended. No rate was checked for a precursor of Mo, Ru or Hf, on a native oxide, or for any precursor on a layer.", "In r²SCAN+rVV10, 39 bound states moved by 0.02 eV on average (1% of the binding), and by 0.2 eV at most. The tops of 34 fastest reactions moved by 0.11 eV (11% of the barrier): four were lower by 0.1 to 0.5 eV, and three were higher, the worst by 0.8 and 1.2 eV. Once a slower reaction's top fell by 0.5 eV, which made it the fastest. Both searches share their potentials and their rules for sites, so they can miss the same path.", "Outside the rates, energies are electronic ones, extrapolated to no smearing, with no zero-point, thermal or entropy terms and no spin–orbit coupling. They hold for this slab and coverage, and the slab's size wasn't varied for this case.", "The face is one ideal slab, without steps, defects or impurities other than any that its description names, and it carries one such molecule in each cell.", "These are calculated steps on ideal slabs, and no forecast of whether or where a film grows, even where the methods agree. A rule that we built on such steps called 22 of 50 published cases of selective deposition rightly (44%), where always saying “no selectivity” gets 25."], "doubts": ["Some of these results are doubtful; see the notes after them."], "binding": {"relaxed_poses_above_the_lowest_in_r²SCAN+rVV10_eV": "0.00 (it reacted), 0.77 (it reacted), 0.77 (it reacted), 1.38 (it reacted), 1.40 (it reacted), 1.50 (it reacted), 1.60 (it reacted), 1.81 (it reacted), 2.00. These are the relaxations' own energies, before any search for a lower magnetic state."}, "reactions": [{"sort": "scission of its Mo–Cl bond", "equation": "MoOCl₄ → MoOCl₃* + Cl*", "reacting_bonds": {"where_the_path's_search_began": "with only the ligand brought to a Mo atom bonded to ten Mo", "bonds_to_break": ["Mo65–Cl69"], "pairs_that_the_search_drew_together": ["Cl69–Mo49"]}, "outcome": "No barrier was found along this path. DFT followed it downhill to the reacted state. It starts 1.25 eV below the reactants apart, with the gas's nearest atom 3.3 Å from one of the surface's.", "values": [{"quantity": "reaction energy with all the products on the surface, from the reactants apart", "eV": {"r²SCAN+rVV10": -7.1, "optB88-vdW": -6.42, "rev-vdW-DF2": -6.48, "RPBE": -4.44}, "agreement": "The slab's 3 methods with dispersion agree on the sign, and span 0.68 eV, or 10% of r²SCAN+rVV10's value. RPBE, without dispersion, has the same sign as r²SCAN+rVV10."}], "states": [{"state": "the path's start", "is": "no minimum, but the point from which DFT's free relaxation began, as the potential's search placed it", "energy_eV": -1.25, "lengths_Å": {"Mo65–Cl69": 2.35, "Cl69–Mo49": 3.91}}, {"state": "the path's end", "is": "a minimum", "energy_eV": -7.1, "lengths_Å": {"Mo65–Cl69": 3.91, "Cl69–Mo49": 3.62}, "bonded_neighbours_Å": {"Mo49": "Cl67 2.49, 11 Mo at 2.68 to 3.14", "Mo65": "O66 1.82, Cl68 2.30, Cl67 2.54, Cl70 2.63, Mo64 2.65, Mo49 2.71, Mo52 2.83, Mo61 3.29", "Cl69": "Mo62 2.44, Mo50 2.56, Mo61 2.61"}, "bader_charges_e": {"Mo49": 0.21, "Mo65": 1.25, "Cl69": -0.62, "sum over the atoms from the gas": -2.13}, "work_function_eV": 4.98, "dipole_e_Å": -0.1, "other_bonds_since_the_reactants": "Mo49–Mo65, Mo49–Cl67, Mo50–Cl69, Mo52–Mo65, Mo52–O66, Mo53–Cl67, Mo61–Mo65, Mo61–Cl69 and 4 more formed"}], "positions_Å": {"the path's end": "Mo49 3.66 5.11 12.64; Mo50 2.73 7.70 12.63; Mo52 4.61 2.51 12.63; Mo53 6.35 5.12 12.64; Mo61 0.98 5.09 12.73; Mo62 -0.09 7.76 12.62; Mo63 2.75 -0.02 12.62; Mo64 1.78 2.60 12.64; Mo65 3.06 3.54 14.76; O66 4.53 2.47 14.61; Cl67 4.78 5.41 14.84; Cl68 1.82 4.26 16.56; Cl69 1.19 6.97 14.54; Cl70 1.87 1.20 14.73"}}, {"sort": "scission of its Mo–O bond", "equation": "MoOCl₄ → MoCl₄* + O*", "outcome": "DFT joined no sound path from the reactants to the product. A proposed top converged to a saddle, which wasn't followed down. The product has a lower form, which a learned potential found and DFT relaxed, and the way to it wasn't calculated. The reaction energy is that form's.", "doubts": ["Some of these results are doubtful; see the notes after them."], "values": [{"quantity": "energy of the highest saddle, from the reactants apart", "eV": {"r²SCAN+rVV10": -6.28, "optB88-vdW": -5.6, "rev-vdW-DF2": -5.66, "RPBE": -3.51}, "agreement": "The slab's 3 methods with dispersion agree on the sign, and span 0.68 eV, or 11% of r²SCAN+rVV10's value. RPBE, without dispersion, has the same sign as r²SCAN+rVV10."}, {"quantity": "reaction energy with all the products on the surface, from the reactants apart", "eV": {"r²SCAN+rVV10": -8.04, "optB88-vdW": -7.23, "rev-vdW-DF2": -7.28, "RPBE": -5.03}, "agreement": "The slab's 3 methods with dispersion agree on the sign, and span 0.81 eV, or 10% of r²SCAN+rVV10's value. RPBE, without dispersion, has the same sign as r²SCAN+rVV10."}], "states": [{"state": "the saddle", "lengths_Å": {"Mo65–O66": 2.16, "Mo65–Mo49": 2.53, "O66–Mo49": 2.08}, "imaginary_wavenumber_per_cm": 63, "bonded_neighbours_Å": {"Mo49": "O66 2.08, 11 Mo at 2.53 to 3.14, Cl70 2.62", "Mo65": "O66 2.16, Cl69 2.35, Cl70 2.52, Cl68 2.57, Cl67 2.91, Mo50 2.45, Mo49 2.53, Mo54 2.96", "O66": "Mo61 1.99, Mo49 2.08, Mo65 2.16"}, "bader_charges_e": {"Mo49": 0.43, "Mo65": 1.18, "O66": -1.11}, "moments_muB": {"cell": 0.36, "Mo49": -0.03, "Mo65": 0.42, "O66": 0.01}, "work_function_eV": 5.38, "dipole_e_Å": -0.35}, {"state": "the settled product", "bonded_neighbours_Å": {"Mo50": "O66 2.07, 10 Mo at 2.68 to 3.17, Cl69 2.90", "Mo65": "Cl70 2.43, Cl67 2.44, Cl69 2.59, Cl68 2.61, Mo49 2.46, Mo53 2.46, Mo52 3.23, Mo54 3.25", "O66": "Mo51 2.03, Mo55 2.03, Mo50 2.07"}, "bader_charges_e": {"Mo50": 0.41, "Mo65": 0.83, "O66": -1.12}, "work_function_eV": 4.56, "dipole_e_Å": 0.15}], "notes_on_the_results": {"doubts": ["Its saddle is DFT's version of a proposed path's top, and wasn't joined to the reactants and the product, so a higher one may lie on the way.", "The single point of the saddle has a force of 0.20 eV/Å, where the run that made its structure had 0.02. That run had no spin, and the single point has moments."]}}], "rates": {"about": "Rates are by transition-state theory, from each named method's energies on r²SCAN+rVV10's structures, with a value for each temperature. The spread is the range of the methods' logarithms. rev-vdW-DF2 and optB88-vdW are close kin, so their agreement shows little. Gases are ideal, with their translation, rigid rotation, symmetry number and spin. Calculated vibrations are r²SCAN+rVV10's harmonic ones, of the whole molecule and of the surface's light atoms that it engages. A small imaginary one counts as real, and any under 50 cm⁻¹ is raised to that. Estimated vibrations come from a rule of ours, which turns a gas's rigid motions into soft vibrations and is fitted to calculated ones, so their prefactors are only typical ones. On 919 calculated states, most of them outside that fit, it misses the free energy's thermal part by 12% on average (about 13-fold in a rate at 280 °C), and by far more with bulky ligands, so it's shifted to match a like calculated state where there is one. Every site is taken to cover 0.2 nm², to match the calculated one, to ignore its neighbours and to trap each molecule that strikes it while it's empty. Desorption follows from that by detailed balance. “At once” marks a constant over kT/h, about 10¹³ s⁻¹, where this theory fails and no spread is given. A reaction's rate is how fast an unreacted site is converted for good, if that were its only reaction. A product can fall back until its by-product leaves, or until a further step uses it up, which is assumed to take a second. Only the time that a site spends unreacted is counted, so a rate can exceed that step's. The rate includes the wait for a molecule, so it can't exceed the collisions, and methods that all reach that limit may still differ on the barrier. Tunnelling, other conformers and a weakly bound molecule's free gliding are left out, so the spread isn't the whole error. These are single steps on an ideal face, and not rates of growth.", "celsius": [150, 250, 350, 450], "gas_pressure_Pa": 10, "log10_collisions_with_a_site_per_second": [4.2, 4.2, 4.1, 4.1], "reactions": [{"equation": "MoOCl₄ → MoOCl₃* + Cl*", "note": "No barrier was found on the path to its product, so its rate is an upper limit.", "vibrations": "calculated", "log10_chance_that_a_colliding_molecule_reacts_before_it_leaves": {"r²SCAN+rVV10": [0.0, 0.0, 0.0, 0.0], "rev-vdW-DF2": [0.0, 0.0, 0.0, 0.0], "optB88-vdW": [0.0, 0.0, 0.0, 0.0], "spread": [0.0, 0.0, 0.0, 0.0]}, "log10_rate_per_site_per_second_if_it_were_the_only_reaction": {"r²SCAN+rVV10": [4.2, 4.2, 4.1, 4.1], "rev-vdW-DF2": [4.2, 4.2, 4.1, 4.1], "optB88-vdW": [4.2, 4.2, 4.1, 4.1], "spread": [0.0, 0.0, 0.0, 0.0]}}, {"equation": "MoOCl₄ → MoCl₄* + O*", "vibrations": "estimated", "log10_rate_per_site_per_second_if_it_were_the_only_reaction": {"r²SCAN+rVV10": [4.2, 4.2, 4.1, 4.1], "rev-vdW-DF2": [4.2, 4.2, 4.1, 4.1], "optB88-vdW": [4.2, 4.2, 4.1, 4.1], "spread": [0.0, 0.0, 0.0, 0.0]}}]}, "notes_on_the_results": {"doubts": ["No bound state of the whole molecule was found.", "The search for poses also met a reacted state (MoOCl₄ → MoOCl* + Cl* + Cl* + Cl*) at about -8.4 eV in r²SCAN+rVV10, below the bound molecule and every product on the surface that is given. No path to it is given, so the molecule may be held more firmly than these values and rates suggest."]}, "run_times": ["placing of the adsorbate's starts, by geometry alone: 2 s on 4 vCPUs (Intel Xeon).", "relaxations with a learned potential, and not DFT, 2 runs (70 atoms): 1 to 34 s each on one shared H100.", "anneals by molecular dynamics, and relaxations with a learned potential, and not DFT, 3 runs (70 atoms): 33 to 60 s each on one shared H100.", "search for poses with the learned potential PET-MAD-S 1.6.0 and D3 (70 atoms): 678 s on 16 vCPUs (AMD EPYC).", "r²SCAN+rVV10 relaxation, with the learned potential PET-MAD choosing the steps, 12 runs (64 to 70 atoms): 103 to 637 s each on 16 vCPUs (AMD EPYC).", "r²SCAN+rVV10 single point, with a search for lower electronic states, 9 runs (64 to 70 atoms): 540 to 1,265 s each on 16 vCPUs (AMD EPYC).", "r²SCAN+rVV10 relaxation of a molecule in the DFT code, with the learned potential PET-MAD choosing the steps (6 atoms): 19 s on 8 vCPUs (AMD EPYC).", "r²SCAN+rVV10 single point of a molecule in the DFT code, with a search for lower electronic states (6 atoms): 23 s on 8 vCPUs (AMD EPYC).", "r²SCAN+rVV10 relaxation, with the learned potential PET-MAD choosing the steps (70 atoms): 744 s on 32 vCPUs (AMD EPYC).", "r²SCAN+rVV10 single point, with a search for lower electronic states, 3 runs (70 atoms): 243 to 404 s each on 32 vCPUs (AMD EPYC).", "search for the step's paths with the learned potential PET-MAD and D3(BJ), 2 runs (70 atoms): 1,634 to 2,197 s each on 16 vCPUs (AMD EPYC).", "r²SCAN+rVV10 search for saddles and their ends in the DFT code, with the learned potential PET-MAD choosing the steps, 2 runs (70 atoms): 1,548 to 26,762 s each on 16 vCPUs (AMD EPYC).", "r²SCAN+rVV10 search for saddles and their ends in the DFT code, with the learned potential PET-MAD choosing the steps (70 atoms): 2,011 s on 32 vCPUs (AMD EPYC).", "rev-vdW-DF2 single point of a molecule in the DFT code, with a search for lower electronic states (6 atoms): 56 s on 8 vCPUs (Intel Xeon).", "optB88-vdW single point of a molecule in the DFT code, with a search for lower electronic states (6 atoms): 19 s on 8 vCPUs (AMD EPYC).", "RPBE single point of a molecule in the DFT code, with a search for lower electronic states (6 atoms): 34 s on 8 vCPUs (Intel Xeon).", "rev-vdW-DF2 single point, with a search for lower electronic states, 4 runs (64 to 70 atoms): 249 to 431 s each on 16 vCPUs (AMD EPYC).", "optB88-vdW single point, with a search for lower electronic states, 4 runs (64 to 70 atoms): 295 to 440 s each on 16 vCPUs (AMD EPYC).", "RPBE single point, with a search for lower electronic states, 4 runs (64 to 70 atoms): 319 to 570 s each on 16 vCPUs (AMD EPYC).", "search for the lowest product with the learned potential PET-MAD and D3(BJ) (70 atoms): 423 s on 16 vCPUs (AMD EPYC).", "r²SCAN+rVV10 search near a path's top in the DFT code, with the learned potential PET-MAD choosing the steps, 2 runs (70 atoms): 2,537 to 3,036 s each on 16 vCPUs (AMD EPYC).", "r²SCAN+rVV10 search near a path's top in the DFT code, with the learned potential PET-MAD choosing the steps (70 atoms): 97 s on one H200.", "rev-vdW-DF2 single point, with a search for lower electronic states (70 atoms): 225 s on 32 vCPUs (AMD EPYC).", "optB88-vdW single point, with a search for lower electronic states (70 atoms): 185 s on 32 vCPUs (AMD EPYC).", "RPBE single point, with a search for lower electronic states (70 atoms): 225 s on 32 vCPUs (AMD EPYC).", "r²SCAN+rVV10 force constants by finite differences in the DFT code (70 atoms): 2,013 s on 16 vCPUs (AMD EPYC).", "r²SCAN+rVV10 force constants by finite differences in the DFT code (6 atoms): 155 s on 8 vCPUs (AMD EPYC)."]}